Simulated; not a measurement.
{"formula": "Cs4PbCl6", "space_group": "R-3c", "property": "phonon spectrum", "method": {"name": "harmonic phonons by finite displacements in r²SCAN+rVV10", "program": "The DFT code for the forces and phonopy 4.13 for the interpolation, with our own scripts for the force constants and sums", "known_error": "In our tests of r²SCAN on insulators without moments, the highest optical frequency at Γ, without any longitudinal shift, was typically 1.3% from the measured one (91 crystals) and the entropy at 298 K 1.2% (62), with nine in ten within about 6 and 4%, but one soft polar mode was 30% too low."}, "notes": ["The force constants are from frozen waves at 4 distinct wavevectors, on a superlattice that is at least 18 Å across.", "The LO–TO splitting is from Born charges and ε∞ found by perturbation theory with r²SCAN.", "The sums over the modes are given whether or not the crystal survives to each temperature, and leave out anharmonicity and thermal expansion.", "An instability between the calculated wavevectors could be missed, as could a weak one to a uniform strain.", "The Debye temperature is that of a Debye spectrum with the same mean frequency, and can lie far from the usual one, which rests on the sound waves.", "The dispersion's lines are in the reciprocal axes of the conventional cell, and run from Γ up to the wave that doubles the primitive cell. A point with * is interpolated, which is least sure for the lowest branches, and can make a real mode imaginary. At ζ = 0 the longitudinal modes have their shift for that direction.", "Wavevectors q are in the reciprocal axes of the conventional cell.", "The vibrations are calculated without spin–orbit coupling, which can shift them with such heavy atoms.", "The remaining notes are on the crystal's structure and ground state.", "Without spin–orbit coupling, the gap in r²SCAN+rVV10 of a halide of Tl or Pb is typically about 10% too narrow.", "With spin–orbit coupling a gap in r²SCAN+rVV10 is usually too narrow, so it needn't be nearer the real one than the gap without."], "values": {"has_imaginary_modes": false, "highest_frequency_cm-1": 201, "optical_frequencies_at_gamma_cm-1": [23, 23, 40, 40, 42, 42, 43, 44, 45, 45, 47, 47, 50, 50, 54, 56, 56, 58, 58, 59, 62, 63, 64, 64, 67, 67, 77, 87, 89, 92, 95, 95, 95, 97, 97, 98, 98, 104, 104, 111, 111, 118, 118, 120, 120, 121, 124, 124, 124, 124, 126, 130, 136, 137, 138, 152, 152, 164, 164, 172, 172, 197, 200], "frequencies_at_zone_boundary_cm-1": {"q = (1/2, 0, 1/2)": [22, 22, 24, 24, 35, 35, 40, 40, 40, 40, 45, 45, 47, 47, 49, 49, 51, 51, 53, 53, 56, 56, 61, 61, 64, 64, 65, 65, 73, 73, 88, 88, 92, 92, 96, 96, 100, 100, 101, 101, 104, 104, 114, 114, 115, 115, 118, 118, 123, 123, 125, 125, 131, 131, 137, 137, 141, 141, 158, 158, 168, 168, 178, 178, 199, 199], "q = (0, 1/2, 1)": [24, 25, 26, 31, 34, 35, 37, 39, 41, 44, 44, 46, 47, 48, 49, 50, 50, 52, 53, 53, 56, 56, 59, 60, 62, 66, 67, 67, 72, 72, 86, 88, 90, 95, 97, 97, 100, 100, 101, 103, 104, 106, 112, 114, 116, 116, 118, 119, 121, 123, 123, 126, 127, 135, 136, 136, 138, 146, 158, 164, 170, 171, 172, 176, 199, 200], "q = (0, 0, 3/2)": [29, 29, 29, 29, 38, 38, 38, 38, 41, 41, 42, 42, 48, 48, 48, 48, 50, 50, 50, 50, 51, 51, 64, 64, 64, 64, 66, 66, 74, 74, 87, 87, 96, 96, 96, 96, 98, 98, 104, 104, 104, 104, 116, 116, 116, 116, 119, 119, 119, 119, 124, 124, 128, 128, 146, 146, 146, 146, 159, 159, 171, 171, 171, 171, 200, 200]}, "dispersion_cm-1": {"(ζ, 0, 0)": {"ζ = 0": [0, 0, 0, 23, 23, 40, 40, 42, 43, 43, 44, 45, 45, 47, 47, 50, 50, 54, 56, 56, 58, 58, 59, 62, 63, 64, 64, 67, 69, 77, 87, 89, 92, 95, 95, 96, 97, 97, 98, 102, 105, 105, 111, 111, 118, 119, 120, 120, 121, 124, 124, 124, 126, 130, 136, 137, 138, 148, 152, 164, 164, 172, 172, 184, 197, 200], "ζ = 3/4*": [26, 27, 28, 31, 32, 35, 35, 40, 43, 44, 44, 45, 47, 47, 48, 49, 51, 52, 52, 53, 54, 56, 58, 61, 63, 65, 68, 68, 71, 73, 86, 87, 94, 94, 96, 96, 99, 101, 102, 104, 104, 105, 113, 114, 117, 117, 118, 118, 121, 121, 122, 123, 130, 134, 135, 137, 143, 147, 160, 162, 165, 169, 174, 179, 199, 200], "ζ = 3/2": [24, 25, 26, 31, 34, 35, 37, 39, 41, 44, 44, 46, 47, 48, 49, 50, 50, 52, 53, 53, 56, 56, 59, 60, 62, 66, 67, 67, 72, 72, 86, 88, 90, 95, 97, 97, 100, 100, 101, 103, 104, 106, 112, 114, 116, 116, 118, 119, 121, 123, 123, 126, 127, 135, 136, 136, 138, 146, 158, 164, 170, 171, 172, 176, 199, 200]}, "(ζ, ζ, 0)": {"ζ = 0": [0, 0, 0, 23, 23, 40, 40, 42, 43, 43, 44, 45, 45, 47, 47, 50, 50, 54, 56, 56, 58, 58, 59, 62, 63, 64, 64, 67, 69, 77, 87, 89, 92, 95, 95, 96, 97, 97, 98, 102, 105, 105, 111, 111, 118, 119, 120, 120, 121, 124, 124, 124, 126, 130, 136, 137, 138, 148, 152, 164, 164, 172, 172, 184, 197, 200], "ζ = 1/3*": [20, 23, 26, 31, 33, 33, 35, 41, 43, 44, 45, 46, 46, 47, 48, 49, 50, 51, 53, 53, 56, 58, 58, 60, 64, 66, 66, 69, 70, 74, 86, 88, 91, 94, 96, 97, 99, 100, 102, 103, 104, 105, 112, 114, 116, 117, 118, 119, 122, 123, 124, 128, 128, 130, 138, 138, 139, 140, 158, 161, 168, 171, 172, 180, 198, 200], "ζ = 1/2": [24, 25, 26, 31, 34, 35, 37, 39, 41, 44, 44, 46, 47, 48, 49, 50, 50, 52, 53, 53, 56, 56, 59, 60, 62, 66, 67, 67, 72, 72, 86, 88, 90, 95, 97, 97, 100, 100, 101, 103, 104, 106, 112, 114, 116, 116, 118, 119, 121, 123, 123, 126, 127, 135, 136, 136, 138, 146, 158, 164, 170, 171, 172, 176, 199, 200]}, "(0, 0, ζ)": {"ζ = 0": [0, 0, 0, 23, 23, 40, 40, 42, 42, 43, 44, 45, 45, 47, 47, 50, 50, 54, 56, 56, 58, 58, 59, 62, 64, 64, 66, 67, 67, 77, 87, 90, 92, 95, 95, 95, 97, 97, 98, 98, 105, 105, 111, 111, 118, 118, 120, 120, 124, 124, 124, 124, 125, 130, 136, 137, 138, 152, 152, 164, 164, 172, 172, 187, 197, 200], "ζ = 3/4*": [22, 22, 28, 28, 36, 36, 36, 36, 44, 44, 45, 46, 46, 48, 48, 48, 50, 53, 54, 54, 57, 57, 61, 61, 61, 67, 67, 67, 70, 71, 87, 87, 95, 95, 95, 98, 98, 99, 102, 102, 104, 104, 114, 114, 115, 115, 120, 120, 120, 122, 122, 123, 128, 128, 136, 137, 142, 156, 156, 162, 162, 175, 175, 177, 199, 200], "ζ = 3/2": [29, 29, 29, 29, 38, 38, 38, 38, 41, 41, 42, 42, 48, 48, 48, 48, 50, 50, 50, 50, 51, 51, 64, 64, 64, 64, 66, 66, 74, 74, 87, 87, 96, 96, 96, 96, 98, 98, 104, 104, 104, 104, 116, 116, 116, 116, 119, 119, 119, 119, 124, 124, 128, 128, 146, 146, 146, 146, 159, 159, 171, 171, 171, 171, 200, 200]}}, "density_of_states": {"bin_width_cm-1": 20, "percent_of_modes": [1, 10, 23, 11, 11, 15, 13, 4, 7, 3, 1]}, "mean_frequency_cm-1": 91, "mean_frequency_by_element_cm-1": {"Cs": 56, "Pb": 69, "Cl": 119}, "debye_temperature_of_the_mean_frequency_K": 175, "widest_gap_cm-1": 10, "branch_groups": [{"branches": 30, "range_cm-1": [0, 77], "kinetic_energy_percent": {"Cs": 72, "Pb": 15, "Cl": 13}}, {"branches": 34, "range_cm-1": [86, 187], "kinetic_energy_percent": {"Cl": 88}}, {"branches": 2, "range_cm-1": [197, 201], "kinetic_energy_percent": {"Cl": 99}}], "zero_point_energy_meV_per_atom": 17.0, "vibrational_free_energy_meV_per_atom": {"50 K": 15, "100 K": 6, "200 K": -28, "298 K": -74, "600 K": -258, "1000 K": -562}, "vibrational_entropy_J_per_K_mol_atoms": {"50 K": 11.1, "100 K": 23.8, "200 K": 39.6, "298 K": 49.3, "600 K": 66.5, "1000 K": 79.2}, "isochoric_heat_capacity_J_per_K_mol_atoms": {"50 K": 14.8, "100 K": 21.2, "200 K": 23.9, "298 K": 24.4, "600 K": 24.8, "1000 K": 24.9}, "isochoric_specific_heat_at_298_K_J_per_g_K": 0.283, "mean_on_site_force_constant_N_per_m": {"Cs": 29, "Pb": 79, "Cl": 33}, "rms_displacement_along_one_axis_at_298_K_Å": {"Cs": 0.175, "Pb": 0.138, "Cl": 0.173}, "rms_displacement_along_one_axis_at_0_K_Å": {"Cs": 0.052, "Pb": 0.04, "Cl": 0.069}, "rms_displacement_by_axis_at_298_K_Å": {"Cs": {"c": 0.163, "perpendicular to c": 0.181}, "Pb": {"c": 0.131, "perpendicular to c": 0.142}, "Cl": {"c": 0.168, "perpendicular to c": 0.175}}}, "structure": {"cell": {"a": 13.037, "c": 16.576}, "sites": [["Cs", "6a", 0, 0, 0.25], ["Cs", "18e", 0.3738, 0, 0.25], ["Pb", "6b", 0, 0, 0], ["Cl", "36f", 0.0278, 0.1928, 0.3986]], "relaxed_in": "r²SCAN+rVV10", "starting_structure": "a calculated one from the Materials Project"}, "ground_state": {"method": "r²SCAN+rVV10", "program": "dft", "energy_above_hull_meV_per_atom": 0, "magnetic_order": "none"}, "notes_on_the_results": {"notes": ["The optical frequencies at Γ are without the shift of the longitudinal modes, which takes none above the highest.", "The zone's boundary is listed only where a wave doubles the cell. The softest mode there has 67% of its kinetic energy on Cs, 18% on Cl and 15% on Pb. Cs moves furthest."]}, "run_times": {"this_property": ["r²SCAN+rVV10 single point (22 atoms, 16 k-points): 14 s on 4 vCPUs (AMD EPYC).", "r²SCAN+rVV10 single point, 56 runs: from 11 s (22 atoms, 16 k-points) to 26 s (44 atoms, 8 k-points) on 16 vCPUs (AMD EPYC), summing to 18 min.", "r²SCAN DFPT permittivity and Born charges with their ground state (22 atoms, 3×3×3 k-mesh, further k-points of its own for the field's response): 20 s on 16 vCPUs (AMD EPYC).", "phonopy, phonon spectrum and thermal properties from given force constants (22 atoms): 4 s on 4 vCPUs (AMD EPYC).", "phonopy, phonon density of states from given force constants (22 atoms): 2 s on 4 vCPUs (AMD EPYC).", "phonopy, phonon dispersion from given force constants (22 atoms): 2 s on 4 vCPUs (AMD EPYC).", "Together these used 4.9 vCPU-hours."]}}